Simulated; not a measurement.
{"formula": "Zn4Te3Se", "space_group": "P-43m", "property": "band gap", "method": {"name": "HSE06, without phonons or spin–orbit coupling, but for the values that name the coupling", "program": "dft", "known_error": "In our tests on 150 semiconductors to which it gave 1 to 4 eV, HSE06 missed the measured gap by 0.3 eV on average, and was up to about 1 eV too narrow in ionic ones."}, "notes": ["The change that spin–orbit coupling makes to the gap is from HSE06 made self-consistent with it.", "In our tests on 16 gaps under 4 eV, HSE06 with the coupling was 0.2 eV narrower than measured on average, and it can be 1 eV narrower in an ionic crystal."], "values": {"band_gap_eV": 2.09, "gap_type": "direct", "valence_top_at": "Γ", "conduction_bottom_at": "Γ", "least_direct_gap_eV": 2.09, "band_gap_with_spin_orbit_eV": 1.81, "least_direct_gap_with_spin_orbit_eV": 1.81}, "structure": {"cell": {"a": 5.974}, "sites": [["Zn", "4e", 0.2406, 0.2406, 0.2406], ["Te", "3c", 0, 0.5, 0.5], ["Se", "1a", 0, 0, 0]], "relaxed_in": "r²SCAN+rVV10", "starting_structure": "an ordered model of a disordered alloy, made by putting other elements into a structure from the Materials Project or the Crystallography Open Database and relaxing it with the learned potential PET-OMat"}, "ground_state": {"method": "r²SCAN+rVV10", "program": "dft", "energy_above_hull_meV_per_atom": 18, "band_gap_eV": 1.58, "band_gap_with_spin_orbit_eV": 1.34, "magnetic_order": "none"}, "run_times": {"this_property": ["HSE06 single point with band energies (8 atoms, 54 k-points, bands at 1 k-point): 21 s on 16 vCPUs (AMD EPYC).", "HSE06 single point (8 atoms, 3×3×3 k-mesh): 6 s on 16 vCPUs (AMD EPYC).", "HSE06+SOC single point (8 atoms, 3×3×3 k-mesh): 32 s on 16 vCPUs (AMD EPYC).", "Together these used 16 vCPU-minutes."]}}